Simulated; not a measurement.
{"formula": "AmI5", "space_group": "Cm", "property": "one free layer's structure and bands, and the energy to peel it off the crystal", "method": {"name": "r²SCAN+rVV10", "program": "dft", "known_error": "Layers with moments or a Hubbard U are all but untested against measurement, and in our tests of r²SCAN+rVV10 on others its exfoliation energies lay within the wide scatter of measurements for three crystals and 35% under the one measurement for a fourth, and of gapless layers only graphene has been compared, whose work function it put 0.3 eV too low."}, "notes": ["The layer is polar, so its work functions are for its lower face and then its upper one, by the heights in its structure.", "The layer's values leave out spin–orbit coupling.", "The free layer keeps the order of spins that it has within the crystal, and no other was tried.", "Without a Hubbard U, r²SCAN can turn an insulating oxide or halide with moments into a metal, so the real layer may have a gap.", "With f moments and little or no gap, the free layer can settle with other f orbitals filled than the crystal has, which isn't checked directly, and which probably made an exfoliation energy about 75% too large in one test.", "The shortest contact between the crystal's layers is I–I.", "The layer was relaxed with about 14 Å of vacuum between its images, keeping its symmetry, and wasn't tested for distortions or unstable vibrations. Its cell is converged to about 0.3% by its stress, with any steps made between relaxations in fixed cells.", "The space group and the ground state are the bulk crystal's, as are the sizes of the errors in the later notes, though their warnings about the method hold for the layer too.", "The remaining notes are on the crystal's structure and ground state.", "Nearly all the compounds of Am from which the hull is built are copies of like elements' compounds, so a missing competing phase is likelier than usual.", "A partly filled 5f shell has several states in r²SCAN, and a calculation can end in one that is up to 0.1 eV per atom above the lowest, with another gap and another ranking of the magnetic orders. In our tests against measurement, r²SCAN bound trivalent americium too weakly, by about 0.8 eV for each Am atom, and tetravalent by 0.4. So it can make americium divalent where it really isn't.", "r²SCAN+rVV10 can give a metal moments that are too large, or that the real one lacks, and can choose the wrong order."], "caution": "The crystal's structure or ground state is in some doubt; see the notes after the results.", "structure": {"free_layer": {"layer_group_in_its_standard_setting": "cm11", "cell": {"a": 4.155, "b": 9.687, "gamma": 102.38}, "columns": ["element", "x", "y", "height_Å", "moment_within_its_sphere_μB"], "atoms": [["Am", 0.9991, 0.9981, 0.322, 6.14], ["I", 0.46, 0.92, -1.907, -0.08], ["I", 0.1379, 0.2757, -1.577, -0.05], ["I", 0.2594, 0.5188, 0.058, -0.02], ["I", 0.3907, 0.7815, 1.823, -0.05], ["I", 0.5899, 0.1798, 1.907, -0.09]], "relaxed_in": "r²SCAN+rVV10"}, "bulk_crystal": {"cell": {"a": 13.465, "b": 4.186, "c": 10.456, "beta": 118.92}, "sites": [["Am", "2a", 0, 0, 0], ["I", "2a", 0.0082, 0, 0.3276], ["I", "2a", 0.2405, 0, 0.5321], ["I", "2a", 0.3137, 0, 0.9564], ["I", "2a", 0.4972, 0, 0.7559], ["I", "2a", 0.6878, 0, 0.1759]], "relaxed_in": "r²SCAN+rVV10", "starting_structure": "a guess, made by putting other elements into another crystal's structure, with its cell estimated from like compounds, by learned potentials and a fit to DFT's volumes"}}, "values": {"exfoliation_energy_meV_per_Å2": 10.4, "exfoliation_energy_meV_per_atom": 67, "layer_band_gap_eV": 0.0, "layer_work_function_eV": [6.02, 5.91], "layer_step_in_vacuum_level_eV": 0.11, "layer_magnetic_order": "ferromagnetic", "layer_net_moment_μB_per_formula_unit": 6.02, "layer_thickness_between_outermost_nuclei_Å": 3.81, "layer_strain_when_freed_percent": {"least": -0.7, "greatest": 1.7}, "layer_spacing_in_the_crystal_Å": 6.62, "shortest_contact_between_layers_Å": 3.81}, "ground_state": {"method": "r²SCAN+rVV10", "program": "dft", "energy_above_hull_meV_per_atom": 44, "magnetic_order": "ferromagnetic", "kind_of_order_is_decided_in_this_method": false}, "notes_on_the_results": {"notes": ["The layer's bands touch or nearly do, so in this method any gap is under 0.05 eV.", "The remaining notes are on the crystal's structure and ground state.", "The crystal's relaxation moved far from the starting structure.", "The ground state's moments on americium are the spins alone, without the orbital moments that spin–orbit coupling brings. The real moments on americium, and their order, may be quite different, or they may vanish.", "The magnetic order is undecided, since the lowest states are too close to rank with confidence.", "r²SCAN puts the filled 5f levels of americium too high and the empty ones too low, which can close a gap, and then makes its magnetic order unreliable. Such salts are usually insulators, so the real crystal may well have a gap."]}, "run_times": {"this_property": ["r²SCAN+rVV10 single point, 10 runs (6 atoms, spin-polarised): from 67 s (78 k-points, cell with vacuum) to 11 min (780 k-points) on 16 vCPUs, summing to 39 min.", "r²SCAN+rVV10 relaxation in a fixed cell, 4 runs (6 atoms, 78 k-points, spin-polarised, cell with vacuum): from 2.3 min (4 steps) to 6.2 min (3 steps) on 16 vCPUs, summing to 19 min.", "r²SCAN+rVV10 single point with band energies, 2 runs (6 atoms, 78 k-points, spin-polarised, cell with vacuum): 76 s (bands at 24 k-points) and 2.1 min (bands at 115 k-points) on 16 vCPUs (AMD EPYC).", "Together these used 16 vCPU-hours."]}}